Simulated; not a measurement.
{"material": "ZrCr₂ on Ge(111)", "family": "metallic compounds on silicon and germanium", "design": {"semiconductor": "Ge", "face": "(111)", "contact": "ZrCr2"}, "name": "ZrCr₂ on Ge(111)", "semiconductor": "Ge", "semiconductor_face": "(111)", "contact": "ZrCr2", "contact_structure": "relaxed from COD 1524738", "contact_space_group": "Fd-3m", "spin": "none, so any magnetic order is left out", "terminating_element": null, "segregated_element": null, "method": "Periodic cells of alternating semiconductor and contact, each with two interfaces and its own orientation of the contact, which takes the strain. The learned potential PET-MAD chose each cell's endings and arrangement. Our DFT code then relaxed all but the semiconductor's middle in r²SCAN (PAW, 480 eV). A barrier joins r²SCAN's Fermi level to the bulk's HSE06 band edges through the electrostatic potential in that middle, with spin–orbit coupling in the valence edge. It and the interface energy are means of the cell's two interfaces. The interface energy is against the bulk semiconductor and the strained contact, whose strain energy is the learned potential's, at the chemical potentials given, which are in the middle of any range that is left free, and against the pure element for any added atoms. That with no reservoir has each cell at the potentials that favour it least, of those that the two crystals allow. A relaxation has settled once its forces are under 0.12 eV/Å and the next step promises under 0.03 eV, or once they are under 0.35 eV/Å and two steps have gained under 0.03 eV.", "check_against_measurements": {"summary": "This method failed its comparison with measurements on such contacts. Against published barriers of 12 compound contacts on Si and Ge, half of them sputtered nitrides and most with one reading, it was 0.30 eV off (root mean square). The difference between two contacts was 0.36 eV off, which is worse than the 0.26 eV of predicting none, and had the right sign in only 7 of 18 pairs that differ by 0.2 eV or more. Three of the nitrides, including the worst miss, had an amorphous layer at the interface, which the calculation lacks, but it fails without them too. SiGe and interface energies are unchecked. So these values are this method's, and aren't known to be a real contact's.", "properties": {}}, "known_limit": "In the comparison with measurements, six of the seven contacts on Ge whose electron barriers were calculated under 0.35 eV measure 0.49 to 0.60 eV. So a low calculated electron barrier on Ge, or a high one for holes, is probably not a real contact's.", "notes": ["every interface is clean and at 0 K; the search lets the outer 3 to 4 Å of each crystal mix, which for a reactive metal can take up most or all of the contact, as that may be only 11 Å thick", "the search is short and can miss the lowest arrangement, and the barriers have no image lowering or band bending", "the k-mesh is shifted to leave out the zone's centre, so states at a band's very edge aren't sampled; a negative barrier means that the Fermi level lies in the band, and its size is rough", "VASP supplied the band edges' small steps from the k-mesh to the true extrema, and the spin–orbit shift"], "caution": "Some of these results are doubtful; see the notes after them.", "electron_barrier_eV": 0.42, "hole_barrier_eV": 0.23, "hse06_band_gap_eV": 0.65, "interface_energy_J_per_m2": -0.18, "interface_energy_with_no_reservoir_J_per_m2": -0.18, "values_are": "means over the cells", "cells_without_a_result": 0, "barrier_standard_error_eV": 0.08, "barrier_standard_error_is": "from the 0.14 eV by which such a contact's cells usually scatter", "chemical_potentials_against_the_elements_eV": {"Ge": 0.0, "Zr": 0.0, "Cr": 0.0}, "cells": [{"contact_face": "(111)", "contact_strains_percent": [5.6, 5.6], "area_angstrom2": 97.6, "formula": "Cr52Ge107Zr36", "electron_barrier_eV": 0.44, "hole_barrier_eV": 0.22, "interface_energy_J_per_m2": -0.16, "rough_electron_barriers_at_the_semiconductors_upper_and_lower_faces_from_the_field_in_its_middle_eV": [0.3, 0.57], "depth_of_the_deepest_atom_whose_bonding_differs_from_the_bulks_angstrom": 4.1, "k_mesh": [4, 4, 1], "largest_force_eV_per_angstrom": 0.078, "relaxation_settled": true, "thickest_mixed_layer_angstrom": 2.0, "contact_atoms": 88, "contact_atoms_over_3.6_angstrom_from_the_semiconductors": 60, "structure_from_the_learned_potential": {"lattice_angstrom": [[-2.007, 10.427, 0.0], [-8.027, -6.951, 0.0], [0.998, 4.216, 38.596]], "species": ["Cr", "Cr", "Cr", "Cr", "Cr", "Cr", "Cr", "Cr", "Cr", "Cr", "Cr", "Cr", "Zr", "Zr", "Zr", "Zr", "Cr", "Cr", "Cr", "Cr", "Zr", "Zr", "Zr", "Zr", "Ge", "Ge", "Ge", "Ge", "Ge", "Ge", "Ge", "Ge", "Ge", "Ge", "Ge", "Zr", "Ge", "Zr", "Ge", "Ge", "Ge", "Ge", "Ge", "Ge", "Ge", "Ge", "Ge", "Ge", "Ge", "Ge", "Ge", "Ge", "Ge", "Ge", "Ge", "Ge", "Ge", "Ge", "Ge", "Ge", "Ge", "Ge", "Ge", "Ge", "Ge", "Ge", "Ge", "Ge", "Ge", "Ge", "Ge", "Ge", "Ge", "Ge", "Ge", "Ge", "Ge", "Ge", "Ge", "Ge", "Ge", "Ge", "Ge", "Ge", "Ge", "Ge", "Ge", "Ge", "Ge", "Ge", "Ge", "Ge", "Ge", "Ge", "Ge", "Ge", "Ge", "Ge", "Ge", "Ge", "Ge", "Ge", "Ge", "Ge", "Ge", "Ge", "Ge", "Ge", "Ge", "Ge", "Ge", "Ge", "Ge", "Ge", "Ge", "Ge", "Ge", "Ge", "Ge", "Ge", "Ge", "Ge", "Zr", "Zr", "Ge", "Ge", "Ge", "Ge", "Ge", "Ge", "Ge", "Ge", "Ge", "Ge", "Ge", "Zr", "Zr", "Zr", "Zr", "Cr", "Cr", "Cr", "Cr", "Zr", "Zr", "Zr", "Zr", "Cr", "Cr", "Cr", "Cr", "Cr", "Cr", "Cr", "Cr", "Cr", "Cr", "Cr", "Cr", "Zr", "Zr", "Zr", "Zr", "Cr", "Cr", "Cr", "Cr", "Zr", "Zr", "Zr", "Zr", "Cr", "Cr", "Cr", "Cr", "Cr", "Cr", "Cr", "Cr", "Cr", "Cr", "Cr", "Cr", "Zr", "Zr", "Zr", "Zr", "Cr", "Cr", "Cr", "Cr", "Zr", "Zr", "Zr", "Zr"], "cartesian_positions_angstrom": [[-8.018, -4.981, -15.674], [-2.044, 0.215, -15.663], [-4.042, -1.509, -15.637], [-3.561, 8.053, -15.641], [-6.056, -3.276, -15.64], [-7.535, 4.56, -15.631], [-7.052, 1.956, -15.616], [-2.543, 2.858, -15.615], [-9.053, 0.231, -15.628], [-6.571, -0.606, -15.62], [-3.045, 5.43, -15.589], [-5.012, 3.712, -15.59], [-9.574, 2.816, -14.249], [-8.522, -2.35, -14.224], [-5.547, 6.308, -14.181], [-4.537, 1.101, -14.166], [-5.61, -1.774, -13.912], [-1.588, 1.686, -13.902], [-6.505, 3.411, -13.818], [-2.628, 6.87, -13.79], [-2.579, -1.22, -13.165], [-6.489, -4.788, -13.156], [-7.577, 0.592, -13.097], [-3.539, 3.983, -13.018], [-0.726, 3.055, -11.973], [-4.747, -2.946, -11.883], [-0.528, 0.526, -11.906], [-1.451, 5.834, -11.873], [-8.081, 3.114, -11.797], [-5.201, -0.377, -11.809], [-2.081, 8.366, -11.773], [-5.562, 2.246, -11.708], [-6.076, 4.884, -11.672], [-4.243, 6.794, -11.549], [-3.054, 1.247, -11.655], [-7.132, -2.024, -10.802], [-2.463, 3.898, -10.508], [-1.961, -0.881, -9.986], [-6.011, 3.457, -9.04], [-7.97, -0.026, -8.878], [-6.024, -3.516, -8.771], [-4.029, 6.915, -8.763], [-4.178, -0.014, -8.688], [-9.931, 3.518, -8.659], [-2.007, 3.514, -8.213], [-7.912, 4.627, -7.852], [-1.944, 8.054, -7.869], [-6.109, 1.223, -7.823], [-4.06, -2.352, -7.803], [-4.151, 4.619, -7.783], [-7.948, -2.259, -7.736], [-2.048, 1.107, -7.754], [-8.027, -2.317, -5.325], [-2.007, 8.11, -5.325], [-6.02, 1.158, -5.325], [-8.027, 4.634, -5.325], [-2.007, 1.158, -5.325], [-4.013, 4.634, -5.325], [-4.013, -2.317, -5.325], [-6.02, -1.158, -4.506], [-8.027, 2.317, -4.506], [-4.013, 2.317, -4.506], [-6.02, 5.793, -4.506], [-8.027, -4.634, -4.506], [-2.007, 5.793, -4.506], [-2.007, -1.158, -4.506], [-6.02, -1.158, -2.048], [-8.027, 2.317, -2.048], [-4.013, 2.317, -2.048], [-6.02, 5.793, -2.048], [-8.027, -4.634, -2.048], [-2.007, 5.793, -2.048], [-2.007, -1.158, -2.048], [-4.013, 0.0, -1.229], [-6.02, 3.476, -1.229], [-2.007, 3.476, -1.229], [-4.013, 6.951, -1.229], [-6.02, -3.476, -1.229], [-8.027, 0.0, -1.229], [-2.007, 10.427, -1.229], [-4.013, 0.0, 1.229], [-6.02, 3.476, 1.229], [-2.007, 3.476, 1.229], [-4.013, 6.951, 1.229], [-6.02, -3.476, 1.229], [-8.027, 0.0, 1.229], [0.0, 0.0, 1.229], [-2.007, 1.158, 2.048], [-4.013, 4.634, 2.048], [-8.027, -2.317, 2.048], [-2.007, 8.11, 2.048], [-4.013, -2.317, 2.048], [-6.02, 1.158, 2.048], [-8.027, 4.634, 2.048], [-2.007, 1.158, 4.506], [-4.013, 4.634, 4.506], [-8.027, -2.317, 4.506], [-2.007, 8.11, 4.506], [-4.013, -2.317, 4.506], [-6.02, 1.158, 4.506], [-8.027, 4.634, 4.506], [-8.027, -4.634, 5.325], [-2.007, 5.793, 5.325], [-6.02, -1.158, 5.325], [-8.027, 2.317, 5.325], [-2.007, -1.158, 5.325], [-4.013, 2.317, 5.325], [-6.02, 5.793, 5.325], [-2.084, -1.164, 7.753], [-3.961, 2.423, 7.767], [-6.227, -1.241, 7.76], [-6.098, 5.856, 7.755], [-2.033, 5.9, 7.805], [-7.971, -4.668, 7.802], [-7.868, 2.244, 7.862], [-4.39, 0.038, 8.691], [-9.904, 3.286, 8.657], [-4.04, 7.029, 8.735], [-5.922, 3.54, 8.747], [-1.82, 3.709, 8.866], [-6.128, -3.447, 8.858], [-8.076, -0.026, 8.898], [-2.088, 1.103, 9.424], [-6.097, 6.158, 10.509], [-4.935, 0.823, 11.189], [-2.12, 9.689, 11.223], [-7.05, -0.772, 11.331], [-1.058, 4.472, 11.319], [-1.556, 7.088, 11.346], [-5.528, 3.613, 11.358], [-4.082, 7.789, 11.426], [-4.534, -1.775, 11.434], [-8.045, 4.508, 11.426], [-0.512, 1.888, 11.48], [-3.058, 2.686, 11.489], [-6.588, -3.358, 12.626], [-7.558, 1.835, 12.636], [-2.505, 0.09, 12.682], [-3.516, 5.288, 12.677], [-8.546, -1.012, 13.364], [-4.617, 2.353, 13.37], [-7.532, -6.317, 13.396], [-3.545, -2.866, 13.434], [-5.53, -0.48, 13.724], [-6.54, 4.76, 13.727], [-2.529, 8.215, 13.761], [-1.537, 3.017, 13.807], [-6.07, 2.12, 15.143], [-8.042, 0.416, 15.155], [-5.072, -3.095, 15.168], [-8.539, 2.982, 15.155], [-7.535, -2.22, 15.171], [-4.525, 6.452, 15.175], [-7.039, -4.801, 15.187], [-3.036, -1.34, 15.184], [-2.05, 5.611, 15.184], [-4.045, 3.877, 15.189], [-1.046, 0.388, 15.198], [-3.522, 1.231, 15.198], [-5.547, -0.477, 16.671], [-1.532, 2.998, 16.7], [-6.552, 4.732, 16.672], [-2.534, 8.212, 16.684], [-3.54, 5.311, 17.14], [-7.553, 1.84, 17.139], [-2.538, 0.1, 17.151], [-6.551, -3.373, 17.143], [-3.541, -2.796, 17.592], [-7.551, -6.272, 17.595], [-4.547, 2.416, 17.588], [-8.554, -1.054, 17.585], [-3.043, 6.757, 19.069], [-7.054, 3.284, 19.068], [-2.039, 1.547, 19.079], [-6.048, -1.93, 19.065], [-2.539, 4.158, 19.074], [-6.548, 0.682, 19.066], [-1.534, -1.058, 19.077], [-5.538, -4.54, 19.073], [-5.043, 5.026, 19.071], [-9.06, 1.55, 19.072], [-4.043, -0.19, 19.077], [-8.051, -3.663, 19.07], [-3.533, -2.797, 20.55], [-7.556, -6.275, 20.548], [-4.547, 2.421, 20.545], [-8.56, -1.053, 20.536], [-1.536, 2.997, 20.995], [-5.546, -0.481, 20.995], [-2.539, 8.215, 21.009], [-6.556, 4.737, 21.004], [-3.541, 5.321, 21.468], [-7.559, 1.841, 21.453], [-2.535, 0.099, 21.467], [-6.551, -3.378, 21.44]]}, "structure_relaxed_in_r2scan": {"lattice_angstrom": [[-2.007, 10.427, 0.0], [-8.027, -6.951, 0.0], [1.025, 4.256, 38.55]], "species": ["Cr", "Cr", "Cr", "Cr", "Cr", "Cr", "Cr", "Cr", "Cr", "Cr", "Cr", "Cr", "Zr", "Zr", "Zr", "Zr", "Cr", "Cr", "Cr", "Cr", "Zr", "Zr", "Zr", "Zr", "Ge", "Ge", "Ge", "Ge", "Ge", "Ge", "Ge", "Ge", "Ge", "Ge", "Ge", "Zr", "Ge", "Zr", "Ge", "Ge", "Ge", "Ge", "Ge", "Ge", "Ge", "Ge", "Ge", "Ge", "Ge", "Ge", "Ge", "Ge", "Ge", "Ge", "Ge", "Ge", "Ge", "Ge", "Ge", "Ge", "Ge", "Ge", "Ge", "Ge", "Ge", "Ge", "Ge", "Ge", "Ge", "Ge", "Ge", "Ge", "Ge", "Ge", "Ge", "Ge", "Ge", "Ge", "Ge", "Ge", "Ge", "Ge", "Ge", "Ge", "Ge", "Ge", "Ge", "Ge", "Ge", "Ge", "Ge", "Ge", "Ge", "Ge", "Ge", "Ge", "Ge", "Ge", "Ge", "Ge", "Ge", "Ge", "Ge", "Ge", "Ge", "Ge", "Ge", "Ge", "Ge", "Ge", "Ge", "Ge", "Ge", "Ge", "Ge", "Ge", "Ge", "Ge", "Ge", "Ge", "Ge", "Ge", "Zr", "Zr", "Ge", "Ge", "Ge", "Ge", "Ge", "Ge", "Ge", "Ge", "Ge", "Ge", "Ge", "Zr", "Zr", "Zr", "Zr", "Cr", "Cr", "Cr", "Cr", "Zr", "Zr", "Zr", "Zr", "Cr", "Cr", "Cr", "Cr", "Cr", "Cr", "Cr", "Cr", "Cr", "Cr", "Cr", "Cr", "Zr", "Zr", "Zr", "Zr", "Cr", "Cr", "Cr", "Cr", "Zr", "Zr", "Zr", "Zr", "Cr", "Cr", "Cr", "Cr", "Cr", "Cr", "Cr", "Cr", "Cr", "Cr", "Cr", "Cr", "Zr", "Zr", "Zr", "Zr", "Cr", "Cr", "Cr", "Cr", "Zr", "Zr", "Zr", "Zr"], "cartesian_positions_angstrom": [[-8.008, -4.994, -15.642], [-2.064, 0.201, -15.647], [-4.06, -1.513, -15.63], [-3.587, 8.051, -15.62], [-6.061, -3.294, -15.631], [-7.556, 4.577, -15.616], [-7.058, 1.952, -15.589], [-2.564, 2.849, -15.604], [-9.074, 0.225, -15.588], [-6.588, -0.592, -15.621], [-3.063, 5.402, -15.594], [-5.066, 3.711, -15.554], [-9.579, 2.789, -14.215], [-8.531, -2.376, -14.211], [-5.532, 6.285, -14.15], [-4.532, 1.104, -14.122], [-5.605, -1.765, -13.914], [-1.587, 1.642, -13.891], [-6.452, 3.4, -13.728], [-2.607, 6.885, -13.789], [-2.556, -1.226, -13.203], [-6.495, -4.804, -13.197], [-7.566, 0.538, -13.154], [-3.547, 3.968, -13.052], [-0.714, 3.051, -11.926], [-4.812, -2.966, -11.891], [-0.529, 0.515, -11.808], [-1.468, 5.789, -11.832], [-8.067, 3.097, -11.749], [-5.222, -0.402, -11.761], [-2.052, 8.336, -11.689], [-5.566, 2.226, -11.549], [-6.061, 4.917, -11.501], [-4.266, 6.885, -11.56], [-3.045, 1.191, -11.596], [-7.139, -2.014, -10.752], [-2.506, 3.843, -10.515], [-1.951, -1.06, -9.894], [-5.998, 3.422, -8.967], [-7.968, -0.035, -8.867], [-6.029, -3.535, -8.749], [-4.019, 6.859, -8.68], [-4.124, 0.033, -8.694], [-9.934, 3.519, -8.671], [-1.983, 3.472, -8.228], [-7.919, 4.614, -7.852], [-1.92, 8.045, -7.858], [-6.094, 1.185, -7.81], [-4.059, -2.348, -7.813], [-4.112, 4.562, -7.768], [-7.943, -2.273, -7.727], [-2.015, 1.081, -7.735], [-8.027, -2.317, -5.325], [-2.007, 8.11, -5.325], [-6.02, 1.158, -5.325], [-8.027, 4.634, -5.325], [-2.007, 1.158, -5.325], [-4.013, 4.634, -5.325], [-4.013, -2.317, -5.325], [-6.02, -1.158, -4.506], [-8.027, 2.317, -4.506], [-4.013, 2.317, -4.506], [-6.02, 5.793, -4.506], [-8.027, -4.634, -4.506], [-2.007, 5.793, -4.506], [-2.007, -1.158, -4.506], [-6.02, -1.158, -2.048], [-8.027, 2.317, -2.048], [-4.013, 2.317, -2.048], [-6.02, 5.793, -2.048], [-8.027, -4.634, -2.048], [-2.007, 5.793, -2.048], [-2.007, -1.158, -2.048], [-4.013, 0.0, -1.229], [-6.02, 3.476, -1.229], [-2.007, 3.476, -1.229], [-4.013, 6.951, -1.229], [-6.02, -3.476, -1.229], [-8.027, 0.0, -1.229], [-2.007, 10.427, -1.229], [-4.013, 0.0, 1.229], [-6.02, 3.476, 1.229], [-2.007, 3.476, 1.229], [-4.013, 6.951, 1.229], [-6.02, -3.476, 1.229], [-8.027, 0.0, 1.229], [0.0, 0.0, 1.229], [-2.007, 1.158, 2.048], [-4.013, 4.634, 2.048], [-8.027, -2.317, 2.048], [-2.007, 8.11, 2.048], [-4.013, -2.317, 2.048], [-6.02, 1.158, 2.048], [-8.027, 4.634, 2.048], [-2.007, 1.158, 4.506], [-4.013, 4.634, 4.506], [-8.027, -2.317, 4.506], [-2.007, 8.11, 4.506], [-4.013, -2.317, 4.506], [-6.02, 1.158, 4.506], [-8.027, 4.634, 4.506], [-8.027, -4.634, 5.325], [-2.007, 5.793, 5.325], [-6.02, -1.158, 5.325], [-8.027, 2.317, 5.325], [-2.007, -1.158, 5.325], [-4.013, 2.317, 5.325], [-6.02, 5.793, 5.325], [-2.064, -1.195, 7.738], [-3.938, 2.36, 7.773], [-6.192, -1.285, 7.739], [-6.07, 5.809, 7.736], [-2.024, 5.871, 7.82], [-7.992, -4.675, 7.799], [-7.864, 2.252, 7.865], [-4.307, -0.106, 8.688], [-9.928, 3.309, 8.602], [-4.043, 7.0, 8.711], [-5.888, 3.521, 8.747], [-1.837, 3.662, 8.886], [-6.107, -3.5, 8.802], [-8.022, -0.048, 8.838], [-2.117, 1.064, 9.526], [-6.124, 6.209, 10.5], [-4.922, 0.968, 11.219], [-2.109, 9.778, 11.213], [-7.037, -0.664, 11.249], [-1.016, 4.568, 11.309], [-1.54, 7.193, 11.296], [-5.486, 3.675, 11.33], [-4.062, 7.84, 11.391], [-4.534, -1.694, 11.338], [-8.062, 4.573, 11.412], [-0.482, 1.969, 11.471], [-3.057, 2.779, 11.482], [-6.551, -3.264, 12.704], [-7.553, 1.908, 12.727], [-2.477, 0.168, 12.746], [-3.502, 5.373, 12.747], [-8.517, -0.917, 13.398], [-4.585, 2.474, 13.48], [-7.543, -6.235, 13.44], [-3.524, -2.778, 13.418], [-5.51, -0.41, 13.711], [-6.515, 4.823, 13.723], [-2.517, 8.287, 13.782], [-1.514, 3.1, 13.809], [-6.078, 2.173, 15.191], [-8.036, 0.47, 15.172], [-5.047, -3.033, 15.153], [-8.512, 3.03, 15.208], [-7.525, -2.164, 15.179], [-4.501, 6.513, 15.18], [-7.025, -4.738, 15.19], [-3.021, -1.267, 15.196], [-2.049, 5.679, 15.198], [-4.023, 3.936, 15.188], [-1.02, 0.443, 15.207], [-3.522, 1.287, 15.211], [-5.538, -0.433, 16.67], [-1.521, 3.047, 16.704], [-6.543, 4.786, 16.677], [-2.527, 8.264, 16.703], [-3.528, 5.36, 17.151], [-7.542, 1.884, 17.152], [-2.531, 0.144, 17.141], [-6.543, -3.32, 17.129], [-3.534, -2.748, 17.588], [-7.538, -6.221, 17.607], [-4.535, 2.465, 17.598], [-8.546, -1.006, 17.586], [-3.034, 6.811, 19.075], [-7.042, 3.338, 19.069], [-2.027, 1.584, 19.063], [-6.039, -1.889, 19.046], [-2.53, 4.202, 19.065], [-6.54, 0.721, 19.056], [-1.526, -1.019, 19.075], [-5.538, -4.493, 19.065], [-5.034, 5.072, 19.066], [-9.051, 1.591, 19.07], [-4.036, -0.149, 19.068], [-8.046, -3.622, 19.064], [-3.536, -2.758, 20.544], [-7.548, -6.239, 20.541], [-4.536, 2.459, 20.526], [-8.552, -1.018, 20.519], [-1.531, 3.03, 20.982], [-5.532, -0.45, 20.969], [-2.535, 8.248, 21.021], [-6.55, 4.783, 20.995], [-3.538, 5.364, 21.456], [-7.551, 1.879, 21.436], [-2.528, 0.135, 21.45], [-6.54, -3.342, 21.433]]}}, {"contact_face": "(111)", "contact_strains_percent": [5.6, 5.6], "area_angstrom2": 97.6, "formula": "Cr50Ge108Zr34", "electron_barrier_eV": 0.46, "hole_barrier_eV": 0.2, "interface_energy_J_per_m2": -0.17, "rough_electron_barriers_at_the_semiconductors_upper_and_lower_faces_from_the_field_in_its_middle_eV": [0.38, 0.54], "depth_of_the_deepest_atom_whose_bonding_differs_from_the_bulks_angstrom": 4.1, "k_mesh": [4, 4, 1], "largest_force_eV_per_angstrom": 0.106, "relaxation_settled": true, "thickest_mixed_layer_angstrom": 2.9, "contact_atoms": 84, "contact_atoms_over_3.6_angstrom_from_the_semiconductors": 54, "structure_from_the_learned_potential": {"lattice_angstrom": [[-2.007, 10.427, 0.0], [-8.027, -6.951, 0.0], [-1.207, -1.104, 38.205]], "species": ["Cr", "Cr", "Cr", "Cr", "Cr", "Cr", "Cr", "Cr", "Cr", "Cr", "Cr", "Cr", "Zr", "Zr", "Zr", "Zr", "Cr", "Cr", "Cr", "Ge", "Zr", "Zr", "Zr", "Zr", "Ge", "Ge", "Ge", "Ge", "Ge", "Ge", "Ge", "Ge", "Ge", "Ge", "Ge", "Zr", "Ge", "Ge", "Ge", "Ge", "Ge", "Ge", "Ge", "Ge", "Ge", "Ge", "Ge", "Ge", "Ge", "Ge", "Ge", "Ge", "Ge", "Ge", "Ge", "Ge", "Ge", "Ge", "Ge", "Ge", "Ge", "Ge", "Ge", "Ge", "Ge", "Ge", "Ge", "Ge", "Ge", "Ge", "Ge", "Ge", "Ge", "Ge", "Ge", "Ge", "Ge", "Ge", "Ge", "Ge", "Ge", "Ge", "Ge", "Ge", "Ge", "Ge", "Ge", "Ge", "Ge", "Ge", "Ge", "Ge", "Ge", "Ge", "Ge", "Ge", "Ge", "Ge", "Ge", "Ge", "Ge", "Ge", "Ge", "Ge", "Ge", "Ge", "Ge", "Ge", "Ge", "Ge", "Ge", "Ge", "Ge", "Ge", "Ge", "Ge", "Ge", "Ge", "Ge", "Ge", "Ge", "Zr", "Ge", "Ge", "Ge", "Ge", "Ge", "Ge", "Ge", "Ge", "Ge", "Ge", "Zr", "Zr", "Zr", "Zr", "Cr", "Cr", "Cr", "Ge", "Zr", "Zr", "Zr", "Zr", "Cr", "Cr", "Cr", "Cr", "Cr", "Cr", "Cr", "Cr", "Cr", "Cr", "Cr", "Cr", "Zr", "Zr", "Zr", "Zr", "Cr", "Cr", "Cr", "Cr", "Zr", "Zr", "Zr", "Zr", "Cr", "Cr", "Cr", "Cr", "Cr", "Cr", "Cr", "Cr", "Cr", "Cr", "Cr", "Cr", "Zr", "Zr", "Zr", "Zr", "Cr", "Cr", "Cr", "Cr", "Zr", "Zr", "Zr", "Zr"], "cartesian_positions_angstrom": [[-9.526, 3.452, -15.522], [-7.419, 5.275, -15.493], [-6.938, 2.615, -15.453], [-6.459, 0.061, -15.42], [-4.512, 1.757, -15.419], [-5.943, -2.61, -15.422], [-8.481, -1.724, -15.421], [-2.921, 6.063, -15.396], [-2.453, 3.491, -15.408], [-3.43, 8.698, -15.421], [-1.932, 0.857, -15.431], [-5.464, 6.944, -15.391], [-7.949, -4.333, -14.054], [-3.962, -0.846, -13.991], [-4.94, 4.344, -13.918], [-8.918, 0.877, -13.958], [-2.923, 2.013, -13.672], [-6.989, -1.432, -13.637], [-3.934, 7.21, -13.628], [-8.083, 3.905, -13.554], [-1.918, 4.966, -12.875], [-6.902, 6.687, -12.838], [-5.948, 1.42, -12.829], [-2.974, 10.048, -12.905], [-7.384, -2.972, -11.711], [-1.314, 2.055, -11.731], [-5.479, -1.173, -11.613], [-3.954, 3.085, -11.575], [-2.423, 7.596, -11.599], [-4.959, 8.403, -11.634], [-4.389, 5.881, -11.442], [-8.457, 2.389, -11.49], [-3.473, 0.527, -11.447], [-7.94, -0.271, -11.334], [-6.361, 4.084, -11.242], [-8.908, 4.983, -10.641], [-1.971, 4.003, -10.366], [-3.997, 6.856, -8.903], [-3.938, 0.029, -8.841], [-5.986, -3.541, -8.771], [-7.992, -0.047, -8.742], [-2.017, 10.38, -8.709], [-5.995, 3.519, -8.694], [-1.963, 3.472, -8.094], [-5.978, 1.152, -7.912], [-3.963, -2.343, -7.932], [-2.01, 8.053, -7.891], [-8.006, 4.582, -7.75], [-4.051, 4.682, -7.72], [-1.977, 1.059, -7.743], [-7.873, -2.312, -7.735], [-8.027, -2.317, -5.325], [-2.007, 8.11, -5.325], [-6.02, 1.158, -5.325], [-8.027, 4.634, -5.325], [-2.007, 1.158, -5.325], [-4.013, 4.634, -5.325], [-4.013, -2.317, -5.325], [-6.02, -1.158, -4.506], [-8.027, 2.317, -4.506], [-4.013, 2.317, -4.506], [-6.02, 5.793, -4.506], [-8.027, -4.634, -4.506], [-2.007, 5.793, -4.506], [-2.007, -1.158, -4.506], [-6.02, -1.158, -2.048], [-8.027, 2.317, -2.048], [-4.013, 2.317, -2.048], [-6.02, 5.793, -2.048], [-8.027, -4.634, -2.048], [-2.007, 5.793, -2.048], [-2.007, -1.158, -2.048], [-4.013, 0.0, -1.229], [-6.02, 3.476, -1.229], [-2.007, 3.476, -1.229], [-4.013, 6.951, -1.229], [-6.02, -3.476, -1.229], [-8.027, 0.0, -1.229], [-2.007, 10.427, -1.229], [-4.013, 0.0, 1.229], [-6.02, 3.476, 1.229], [-2.007, 3.476, 1.229], [-4.013, 6.951, 1.229], [-6.02, -3.476, 1.229], [-8.027, 0.0, 1.229], [0.0, 0.0, 1.229], [-2.007, 1.158, 2.048], [-4.013, 4.634, 2.048], [-8.027, -2.317, 2.048], [-2.007, 8.11, 2.048], [-4.013, -2.317, 2.048], [-6.02, 1.158, 2.048], [-8.027, 4.634, 2.048], [-2.007, 1.158, 4.506], [-4.013, 4.634, 4.506], [-8.027, -2.317, 4.506], [-2.007, 8.11, 4.506], [-4.013, -2.317, 4.506], [-6.02, 1.158, 4.506], [-8.027, 4.634, 4.506], [-8.027, -4.634, 5.325], [-2.007, 5.793, 5.325], [-6.02, -1.158, 5.325], [-8.027, 2.317, 5.325], [-2.007, -1.158, 5.325], [-4.013, 2.317, 5.325], [-6.02, 5.793, 5.325], [-1.95, -1.087, 7.707], [-4.081, 2.407, 7.748], [-8.006, -4.677, 7.78], [-2.038, 5.868, 7.801], [-5.981, -1.164, 7.816], [-7.955, 2.282, 7.848], [-6.09, 5.734, 7.845], [-4.124, 7.055, 8.522], [-1.911, 3.556, 8.595], [-3.921, 0.005, 8.655], [-6.081, -3.476, 8.702], [-7.998, -0.072, 8.7], [-9.972, 3.415, 8.733], [-6.137, 3.524, 9.018], [-3.857, 2.452, 10.391], [-4.645, 7.509, 10.924], [-2.598, 9.388, 11.07], [-7.647, -1.02, 11.08], [-8.506, 4.203, 11.143], [-6.845, -3.691, 11.118], [-1.656, 3.981, 11.156], [-3.131, -0.055, 11.163], [-4.059, 5.026, 11.141], [-8.198, 1.546, 11.287], [-5.691, 0.716, 11.295], [-6.194, 3.253, 12.42], [-1.085, 1.534, 12.444], [-5.122, -1.901, 12.446], [-2.112, 6.736, 12.435], [-8.131, -2.529, 13.078], [-9.218, 2.748, 13.213], [-4.135, 0.976, 13.206], [-5.276, 6.042, 13.184], [-2.128, -1.411, 13.46], [-6.133, -4.838, 13.54], [-3.163, 3.801, 13.526], [-7.192, 0.37, 13.596], [-6.626, -2.249, 14.95], [-4.637, -0.523, 14.958], [-0.634, 2.956, 14.927], [-7.66, 2.976, 14.99], [-1.167, 5.563, 14.948], [-5.16, 2.107, 14.977], [-0.148, 0.368, 14.939], [-2.599, 1.221, 14.944], [-1.692, 8.136, 14.989], [-3.614, 6.445, 15.048], [-4.176, -3.054, 15.06], [-5.676, 4.607, 15.119], [-3.142, 3.822, 16.484], [-7.164, 0.348, 16.493], [-2.145, -1.381, 16.467], [-6.164, -4.856, 16.485], [-5.145, -1.97, 16.948], [-1.146, 1.516, 16.924], [-6.157, 3.258, 16.961], [-2.161, 6.719, 16.942], [-4.146, 0.93, 17.396], [-8.166, -2.547, 17.38], [-5.156, 6.149, 17.435], [-9.178, 2.671, 17.391], [-3.65, -1.67, 18.886], [-7.674, -5.146, 18.866], [-4.648, 3.538, 18.895], [-8.669, 0.06, 18.877], [-6.153, -0.813, 18.877], [-2.144, 2.673, 18.875], [-7.162, 4.412, 18.891], [-3.149, 7.882, 18.88], [-5.665, -3.417, 18.891], [-1.65, 0.063, 18.87], [-6.66, 1.802, 18.885], [-2.645, 5.278, 18.883], [-4.158, 0.937, 20.359], [-8.166, -2.538, 20.353], [-5.155, 6.142, 20.377], [-9.166, 2.673, 20.333], [-6.163, -4.872, 20.818], [-2.138, -1.385, 20.805], [-7.174, 0.369, 20.806], [-3.15, 3.83, 20.819], [-5.165, -1.96, 21.279], [-1.148, 1.517, 21.25], [-6.159, 3.25, 21.294], [-2.143, 6.724, 21.276]]}, "structure_relaxed_in_r2scan": {"lattice_angstrom": [[-2.007, 10.427, 0.0], [-8.027, -6.951, 0.0], [-1.14, -1.114, 38.128]], "species": ["Cr", "Cr", "Cr", "Cr", "Cr", "Cr", "Cr", "Cr", "Cr", "Cr", "Cr", "Cr", "Zr", "Zr", "Zr", "Zr", "Cr", "Cr", "Cr", "Ge", "Zr", "Zr", "Zr", "Zr", "Ge", "Ge", "Ge", "Ge", "Ge", "Ge", "Ge", "Ge", "Ge", "Ge", "Ge", "Zr", "Ge", "Ge", "Ge", "Ge", "Ge", "Ge", "Ge", "Ge", "Ge", "Ge", "Ge", "Ge", "Ge", "Ge", "Ge", "Ge", "Ge", "Ge", "Ge", "Ge", "Ge", "Ge", "Ge", "Ge", "Ge", "Ge", "Ge", "Ge", "Ge", "Ge", "Ge", "Ge", "Ge", "Ge", "Ge", "Ge", "Ge", "Ge", "Ge", "Ge", "Ge", "Ge", "Ge", "Ge", "Ge", "Ge", "Ge", "Ge", "Ge", "Ge", "Ge", "Ge", "Ge", "Ge", "Ge", "Ge", "Ge", "Ge", "Ge", "Ge", "Ge", "Ge", "Ge", "Ge", "Ge", "Ge", "Ge", "Ge", "Ge", "Ge", "Ge", "Ge", "Ge", "Ge", "Ge", "Ge", "Ge", "Ge", "Ge", "Ge", "Ge", "Ge", "Ge", "Ge", "Ge", "Zr", "Ge", "Ge", "Ge", "Ge", "Ge", "Ge", "Ge", "Ge", "Ge", "Ge", "Zr", "Zr", "Zr", "Zr", "Cr", "Cr", "Cr", "Ge", "Zr", "Zr", "Zr", "Zr", "Cr", "Cr", "Cr", "Cr", "Cr", "Cr", "Cr", "Cr", "Cr", "Cr", "Cr", "Cr", "Zr", "Zr", "Zr", "Zr", "Cr", "Cr", "Cr", "Cr", "Zr", "Zr", "Zr", "Zr", "Cr", "Cr", "Cr", "Cr", "Cr", "Cr", "Cr", "Cr", "Cr", "Cr", "Cr", "Cr", "Zr", "Zr", "Zr", "Zr", "Cr", "Cr", "Cr", "Cr", "Zr", "Zr", "Zr", "Zr"], "cartesian_positions_angstrom": [[-9.614, 3.437, -15.484], [-7.447, 5.357, -15.456], [-6.974, 2.596, -15.426], [-6.511, 0.049, -15.381], [-4.559, 1.776, -15.381], [-6.003, -2.567, -15.346], [-8.55, -1.724, -15.405], [-2.976, 6.086, -15.366], [-2.503, 3.504, -15.386], [-3.478, 8.7, -15.385], [-1.994, 0.868, -15.402], [-5.497, 6.978, -15.336], [-7.971, -4.348, -14.036], [-4.003, -0.836, -13.958], [-4.994, 4.376, -13.869], [-8.974, 0.872, -13.935], [-2.995, 1.981, -13.685], [-7.039, -1.406, -13.618], [-3.961, 7.206, -13.575], [-8.109, 3.913, -13.567], [-1.992, 4.95, -12.9], [-6.94, 6.719, -12.793], [-5.995, 1.426, -12.873], [-2.997, 10.068, -12.946], [-7.508, -2.952, -11.669], [-1.362, 2.052, -11.721], [-5.528, -1.149, -11.518], [-4.014, 3.116, -11.526], [-2.443, 7.601, -11.5], [-4.967, 8.445, -11.579], [-4.441, 5.902, -11.328], [-8.5, 2.436, -11.462], [-3.53, 0.572, -11.332], [-7.96, -0.211, -11.273], [-6.41, 4.117, -11.152], [-8.966, 5.01, -10.631], [-1.959, 4.007, -10.368], [-3.983, 6.84, -8.824], [-3.935, 0.017, -8.801], [-5.944, -3.567, -8.777], [-7.973, -0.075, -8.715], [-1.989, 10.353, -8.701], [-5.976, 3.493, -8.67], [-1.92, 3.44, -8.097], [-5.964, 1.135, -7.9], [-3.959, -2.368, -7.919], [-1.984, 8.03, -7.877], [-7.982, 4.576, -7.744], [-4.012, 4.634, -7.724], [-1.951, 1.04, -7.744], [-7.836, -2.348, -7.736], [-8.027, -2.317, -5.325], [-2.007, 8.11, -5.325], [-6.02, 1.158, -5.325], [-8.027, 4.634, -5.325], [-2.007, 1.158, -5.325], [-4.013, 4.634, -5.325], [-4.013, -2.317, -5.325], [-6.02, -1.158, -4.506], [-8.027, 2.317, -4.506], [-4.013, 2.317, -4.506], [-6.02, 5.793, -4.506], [-8.027, -4.634, -4.506], [-2.007, 5.793, -4.506], [-2.007, -1.158, -4.506], [-6.02, -1.158, -2.048], [-8.027, 2.317, -2.048], [-4.013, 2.317, -2.048], [-6.02, 5.793, -2.048], [-8.027, -4.634, -2.048], [-2.007, 5.793, -2.048], [-2.007, -1.158, -2.048], [-4.013, 0.0, -1.229], [-6.02, 3.476, -1.229], [-2.007, 3.476, -1.229], [-4.013, 6.951, -1.229], [-6.02, -3.476, -1.229], [-8.027, 0.0, -1.229], [-2.007, 10.427, -1.229], [-4.013, 0.0, 1.229], [-6.02, 3.476, 1.229], [-2.007, 3.476, 1.229], [-4.013, 6.951, 1.229], [-6.02, -3.476, 1.229], [-8.027, 0.0, 1.229], [0.0, 0.0, 1.229], [-2.007, 1.158, 2.048], [-4.013, 4.634, 2.048], [-8.027, -2.317, 2.048], [-2.007, 8.11, 2.048], [-4.013, -2.317, 2.048], [-6.02, 1.158, 2.048], [-8.027, 4.634, 2.048], [-2.007, 1.158, 4.506], [-4.013, 4.634, 4.506], [-8.027, -2.317, 4.506], [-2.007, 8.11, 4.506], [-4.013, -2.317, 4.506], [-6.02, 1.158, 4.506], [-8.027, 4.634, 4.506], [-8.027, -4.634, 5.325], [-2.007, 5.793, 5.325], [-6.02, -1.158, 5.325], [-8.027, 2.317, 5.325], [-2.007, -1.158, 5.325], [-4.013, 2.317, 5.325], [-6.02, 5.793, 5.325], [-2.002, -1.083, 7.702], [-4.091, 2.397, 7.745], [-8.046, -4.69, 7.781], [-2.042, 5.884, 7.803], [-6.002, -1.183, 7.802], [-7.959, 2.287, 7.841], [-6.087, 5.718, 7.852], [-4.135, 7.055, 8.524], [-1.938, 3.568, 8.559], [-3.966, -0.003, 8.664], [-6.095, -3.508, 8.66], [-7.989, -0.059, 8.687], [-10.007, 3.388, 8.69], [-6.129, 3.506, 9.031], [-3.845, 2.464, 10.402], [-4.665, 7.491, 10.928], [-2.584, 9.37, 11.014], [-7.673, -1.076, 11.058], [-8.49, 4.226, 11.129], [-6.837, -3.681, 11.094], [-1.608, 4.016, 11.114], [-3.083, -0.05, 11.132], [-4.086, 5.016, 11.129], [-8.209, 1.535, 11.291], [-5.679, 0.708, 11.235], [-6.205, 3.249, 12.433], [-1.066, 1.542, 12.466], [-5.115, -1.894, 12.455], [-2.115, 6.734, 12.481], [-8.129, -2.541, 13.232], [-9.22, 2.772, 13.218], [-4.121, 0.992, 13.172], [-5.204, 6.025, 13.23], [-2.106, -1.391, 13.459], [-6.1, -4.825, 13.557], [-3.136, 3.776, 13.498], [-7.17, 0.354, 13.583], [-6.621, -2.23, 14.954], [-4.628, -0.512, 14.953], [-0.612, 2.958, 14.937], [-7.665, 2.953, 14.971], [-1.147, 5.578, 14.938], [-5.151, 2.107, 14.943], [-0.15, 0.404, 14.961], [-2.592, 1.23, 14.94], [-1.647, 8.173, 14.981], [-3.541, 6.482, 15.026], [-4.172, -3.008, 15.015], [-5.682, 4.539, 15.096], [-3.134, 3.842, 16.458], [-7.155, 0.365, 16.481], [-2.132, -1.363, 16.451], [-6.135, -4.84, 16.476], [-5.134, -1.942, 16.94], [-1.126, 1.53, 16.923], [-6.152, 3.25, 16.962], [-2.127, 6.741, 16.941], [-4.138, 0.943, 17.372], [-8.15, -2.531, 17.378], [-5.133, 6.165, 17.384], [-9.163, 2.686, 17.396], [-3.635, -1.656, 18.861], [-7.649, -5.13, 18.843], [-4.623, 3.55, 18.873], [-8.669, 0.069, 18.848], [-6.149, -0.787, 18.858], [-2.137, 2.692, 18.844], [-7.147, 4.42, 18.868], [-3.143, 7.892, 18.856], [-5.649, -3.4, 18.867], [-1.634, 0.086, 18.837], [-6.642, 1.82, 18.855], [-2.638, 5.28, 18.856], [-4.151, 0.953, 20.317], [-8.153, -2.53, 20.323], [-5.146, 6.154, 20.334], [-9.15, 2.679, 20.335], [-6.136, -4.846, 20.794], [-2.146, -1.382, 20.752], [-7.157, 0.368, 20.773], [-3.139, 3.833, 20.81], [-5.152, -1.951, 21.24], [-1.126, 1.525, 21.211], [-6.151, 3.27, 21.272], [-2.131, 6.728, 21.241]]}}, {"contact_face": "(100)", "contact_strains_percent": [-2.2, -5.9], "area_angstrom2": 69.7, "formula": "Cr41Ge73Zr27", "electron_barrier_eV": 0.37, "hole_barrier_eV": 0.28, "interface_energy_J_per_m2": -0.2, "rough_electron_barriers_at_the_semiconductors_upper_and_lower_faces_from_the_field_in_its_middle_eV": [0.3, 0.45], "depth_of_the_deepest_atom_whose_bonding_differs_from_the_bulks_angstrom": 4.2, "k_mesh": [4, 4, 1], "largest_force_eV_per_angstrom": 0.107, "relaxation_settled": true, "thickest_mixed_layer_angstrom": 2.7, "contact_atoms": 68, "contact_atoms_over_3.6_angstrom_from_the_semiconductors": 37, "structure_from_the_learned_potential": {"lattice_angstrom": [[0.0, 6.951, 0.0], [-10.033, -3.476, 0.0], [4.979, -1.573, 37.583]], "species": ["Cr", "Cr", "Cr", "Cr", "Cr", "Cr", "Zr", "Zr", "Zr", "Cr", "Cr", "Ge", "Cr", "Cr", "Cr", "Zr", "Zr", "Zr", "Ge", "Ge", "Ge", "Ge", "Ge", "Ge", "Zr", "Ge", "Ge", "Ge", "Ge", "Ge", "Ge", "Ge", "Ge", "Ge", "Ge", "Ge", "Ge", "Ge", "Ge", "Ge", "Ge", "Ge", "Ge", "Ge", "Ge", "Ge", "Ge", "Ge", "Ge", "Ge", "Ge", "Ge", "Ge", "Ge", "Ge", "Ge", "Ge", "Ge", "Ge", "Ge", "Ge", "Ge", "Ge", "Ge", "Ge", "Ge", "Ge", "Ge", "Ge", "Ge", "Ge", "Ge", "Ge", "Ge", "Ge", "Ge", "Ge", "Ge", "Ge", "Ge", "Ge", "Ge", "Ge", "Ge", "Ge", "Ge", "Zr", "Zr", "Zr", "Ge", "Ge", "Ge", "Ge", "Zr", "Zr", "Ge", "Cr", "Cr", "Cr", "Cr", "Cr", "Cr", "Zr", "Zr", "Zr", "Cr", "Cr", "Cr", "Cr", "Cr", "Cr", "Zr", "Zr", "Zr", "Cr", "Cr", "Cr", "Cr", "Cr", "Cr", "Zr", "Zr", "Zr", "Cr", "Cr", "Cr", "Cr", "Cr", "Cr", "Zr", "Zr", "Zr", "Cr", "Cr", "Cr", "Cr", "Cr", "Cr", "Zr", "Zr", "Zr"], "cartesian_positions_angstrom": [[-1.07, 1.142, -15.111], [-9.396, -0.587, -15.104], [-4.407, 4.588, -15.074], [-7.727, 1.1, -15.061], [-2.712, -0.583, -15.074], [-6.066, 2.864, -15.011], [-0.19, 5.467, -14.251], [-3.585, 1.973, -14.144], [-6.834, -1.485, -14.121], [-1.002, 2.888, -13.385], [-2.778, 4.653, -13.368], [-9.298, -2.413, -13.323], [-7.592, 2.745, -13.263], [-4.308, -0.616, -13.128], [-6.077, 1.119, -13.035], [-8.613, 0.227, -12.18], [-1.714, 0.336, -12.158], [-5.241, 3.683, -11.952], [-2.732, 2.856, -11.655], [-0.889, 4.828, -11.668], [-6.221, -0.859, -11.489], [-4.348, 1.034, -11.178], [-7.246, 2.095, -10.891], [-3.34, 5.387, -10.864], [-8.273, -2.397, -10.613], [-0.597, 2.602, -10.448], [-8.01, 0.095, -8.92], [-0.08, 6.901, -8.804], [-6.008, 3.478, -8.816], [-4.068, 0.156, -8.688], [-1.894, 3.45, -8.443], [-4.025, 4.704, -7.866], [-8.04, -2.287, -7.811], [-6.091, 1.211, -7.792], [-9.93, 1.192, -7.762], [-1.991, 1.114, -7.742], [-8.027, -2.317, -5.325], [-4.013, 4.634, -5.325], [-6.02, 1.158, -5.325], [0.0, 4.634, -5.325], [-2.007, 1.158, -5.325], [-6.02, -1.158, -4.506], [-2.007, 5.793, -4.506], [-4.013, 2.317, -4.506], [-8.027, 2.317, -4.506], [0.0, 2.317, -4.506], [-6.02, -1.158, -2.048], [-2.007, 5.793, -2.048], [-4.013, 2.317, -2.048], [-8.027, 2.317, -2.048], [0.0, 2.317, -2.048], [-4.013, 0.0, -1.229], [0.0, 6.951, -1.229], [-2.007, 3.476, -1.229], [-6.02, 3.476, -1.229], [-8.027, 0.0, -1.229], [-4.013, 0.0, 1.229], [0.0, 6.951, 1.229], [-2.007, 3.476, 1.229], [-6.02, 3.476, 1.229], [-8.027, 0.0, 1.229], [-2.007, 1.158, 2.048], [-8.027, -2.317, 2.048], [0.0, 4.634, 2.048], [-4.013, 4.634, 2.048], [-6.02, 1.158, 2.048], [-2.007, 1.158, 4.506], [-8.027, -2.317, 4.506], [0.0, 4.634, 4.506], [-4.013, 4.634, 4.506], [-6.02, 1.158, 4.506], [0.0, 2.317, 5.325], [-6.02, -1.158, 5.325], [-8.027, 2.317, 5.325], [-2.007, 5.793, 5.325], [-4.013, 2.317, 5.325], [-9.95, -1.063, 7.716], [-1.993, 5.876, 7.772], [-3.969, 2.368, 7.771], [-7.958, 2.303, 7.864], [-5.975, -1.111, 7.869], [-2.009, 3.566, 8.626], [-9.985, 3.485, 8.692], [-5.921, 3.472, 8.742], [-3.922, 0.158, 8.8], [-8.006, 0.005, 8.945], [-4.001, 4.966, 10.481], [-0.231, 2.194, 10.421], [-7.247, -2.376, 10.936], [-5.835, -0.103, 11.437], [-1.154, 4.702, 11.353], [-9.494, 3.126, 11.432], [-2.959, 2.675, 11.462], [-8.444, 0.57, 11.989], [-2.138, 0.272, 12.156], [-5.302, 3.846, 12.838], [-9.443, -2.109, 13.15], [-1.048, 2.978, 13.164], [-2.851, 4.635, 13.189], [-6.089, 1.429, 13.274], [-7.712, 3.088, 13.236], [-4.353, -0.575, 13.321], [-0.26, 5.627, 14.074], [-6.947, -1.224, 14.117], [-3.58, 2.109, 14.225], [-9.416, -0.407, 15.0], [-1.087, 1.264, 15.016], [-7.766, 1.348, 15.038], [-2.75, -0.472, 15.066], [-4.442, 4.741, 15.151], [-6.094, 3.096, 15.184], [-1.899, 3.883, 15.966], [-8.632, 3.942, 15.962], [-5.263, 0.434, 16.033], [-6.135, 4.8, 16.961], [-2.732, 1.286, 16.943], [-9.446, 1.315, 16.888], [-4.398, 3.022, 16.987], [-1.084, 6.504, 16.897], [-7.79, -0.409, 16.905], [-3.576, 5.644, 17.865], [-0.245, 2.178, 17.835], [-6.96, 2.18, 17.861], [-6.117, -0.437, 18.775], [-2.735, 3.049, 18.801], [-9.461, 3.038, 18.775], [-4.422, 1.308, 18.794], [-1.08, 4.783, 18.782], [-7.794, -2.179, 18.781], [-1.906, 0.432, 19.722], [-8.626, 0.434, 19.708], [-5.268, 3.912, 19.712], [-6.106, 1.313, 20.634], [-2.752, 4.789, 20.668], [-9.462, -2.186, 20.655], [-4.441, -0.414, 20.604], [-1.073, 3.05, 20.65], [-7.806, 3.04, 20.642], [-3.558, 2.173, 21.556], [-0.25, 5.641, 21.61], [-6.957, -1.309, 21.542]]}, "structure_relaxed_in_r2scan": {"lattice_angstrom": [[0.0, 6.951, 0.0], [-10.033, -3.476, 0.0], [4.858, -1.608, 37.477]], "species": ["Cr", "Cr", "Cr", "Cr", "Cr", "Cr", "Zr", "Zr", "Zr", "Cr", "Cr", "Ge", "Cr", "Cr", "Cr", "Zr", "Zr", "Zr", "Ge", "Ge", "Ge", "Ge", "Ge", "Ge", "Zr", "Ge", "Ge", "Ge", "Ge", "Ge", "Ge", "Ge", "Ge", "Ge", "Ge", "Ge", "Ge", "Ge", "Ge", "Ge", "Ge", "Ge", "Ge", "Ge", "Ge", "Ge", "Ge", "Ge", "Ge", "Ge", "Ge", "Ge", "Ge", "Ge", "Ge", "Ge", "Ge", "Ge", "Ge", "Ge", "Ge", "Ge", "Ge", "Ge", "Ge", "Ge", "Ge", "Ge", "Ge", "Ge", "Ge", "Ge", "Ge", "Ge", "Ge", "Ge", "Ge", "Ge", "Ge", "Ge", "Ge", "Ge", "Ge", "Ge", "Ge", "Ge", "Zr", "Zr", "Zr", "Ge", "Ge", "Ge", "Ge", "Zr", "Zr", "Ge", "Cr", "Cr", "Cr", "Cr", "Cr", "Cr", "Zr", "Zr", "Zr", "Cr", "Cr", "Cr", "Cr", "Cr", "Cr", "Zr", "Zr", "Zr", "Cr", "Cr", "Cr", "Cr", "Cr", "Cr", "Zr", "Zr", "Zr", "Cr", "Cr", "Cr", "Cr", "Cr", "Cr", "Zr", "Zr", "Zr", "Cr", "Cr", "Cr", "Cr", "Cr", "Cr", "Zr", "Zr", "Zr"], "cartesian_positions_angstrom": [[-0.992, 1.149, -15.062], [-9.308, -0.557, -15.039], [-4.331, 4.589, -15.043], [-7.642, 1.133, -15.012], [-2.635, -0.58, -15.034], [-5.979, 2.876, -14.977], [-0.116, 5.498, -14.164], [-3.49, 1.98, -14.083], [-6.753, -1.448, -14.076], [-0.922, 2.909, -13.315], [-2.687, 4.661, -13.323], [-9.232, -2.401, -13.266], [-7.492, 2.777, -13.282], [-4.238, -0.58, -13.13], [-5.98, 1.098, -12.989], [-8.532, 0.221, -12.119], [-1.623, 0.356, -11.992], [-5.161, 3.705, -11.96], [-2.678, 2.876, -11.575], [-0.794, 4.852, -11.597], [-6.13, -0.865, -11.42], [-4.298, 1.049, -11.115], [-7.162, 2.15, -10.895], [-3.302, 5.422, -10.89], [-8.248, -2.373, -10.572], [-0.538, 2.634, -10.416], [-8.038, 0.133, -8.936], [-0.156, 6.902, -8.866], [-6.1, 3.477, -8.77], [-4.128, 0.162, -8.661], [-1.923, 3.466, -8.422], [-4.059, 4.699, -7.885], [-8.139, -2.27, -7.804], [-6.131, 1.209, -7.764], [-9.957, 1.213, -7.764], [-2.035, 1.11, -7.753], [-8.027, -2.317, -5.325], [-4.013, 4.634, -5.325], [-6.02, 1.158, -5.325], [0.0, 4.634, -5.325], [-2.007, 1.158, -5.325], [-6.02, -1.158, -4.506], [-2.007, 5.793, -4.506], [-4.013, 2.317, -4.506], [-8.027, 2.317, -4.506], [0.0, 2.317, -4.506], [-6.02, -1.158, -2.048], [-2.007, 5.793, -2.048], [-4.013, 2.317, -2.048], [-8.027, 2.317, -2.048], [0.0, 2.317, -2.048], [-4.013, 0.0, -1.229], [0.0, 6.951, -1.229], [-2.007, 3.476, -1.229], [-6.02, 3.476, -1.229], [-8.027, 0.0, -1.229], [-4.013, 0.0, 1.229], [0.0, 6.951, 1.229], [-2.007, 3.476, 1.229], [-6.02, 3.476, 1.229], [-8.027, 0.0, 1.229], [-2.007, 1.158, 2.048], [-8.027, -2.317, 2.048], [0.0, 4.634, 2.048], [-4.013, 4.634, 2.048], [-6.02, 1.158, 2.048], [-2.007, 1.158, 4.506], [-8.027, -2.317, 4.506], [0.0, 4.634, 4.506], [-4.013, 4.634, 4.506], [-6.02, 1.158, 4.506], [0.0, 2.317, 5.325], [-6.02, -1.158, 5.325], [-8.027, 2.317, 5.325], [-2.007, 5.793, 5.325], [-4.013, 2.317, 5.325], [-9.905, -1.082, 7.724], [-1.951, 5.888, 7.774], [-3.933, 2.395, 7.776], [-7.938, 2.284, 7.845], [-5.957, -1.078, 7.871], [-1.963, 3.588, 8.633], [-9.92, 3.492, 8.656], [-5.92, 3.471, 8.696], [-3.858, 0.182, 8.81], [-7.988, 0.001, 8.996], [-4.106, 4.959, 10.381], [-0.256, 2.207, 10.422], [-7.274, -2.386, 10.859], [-5.886, -0.087, 11.331], [-1.232, 4.703, 11.254], [-9.562, 3.128, 11.333], [-3.036, 2.682, 11.408], [-8.462, 0.606, 11.929], [-2.237, 0.25, 12.035], [-5.356, 3.854, 12.735], [-9.484, -2.113, 13.084], [-1.119, 2.975, 13.093], [-2.925, 4.654, 13.109], [-6.098, 1.399, 13.206], [-7.788, 3.087, 13.154], [-4.429, -0.548, 13.226], [-0.334, 5.624, 13.976], [-6.985, -1.244, 14.04], [-3.634, 2.11, 14.161], [-9.479, -0.414, 14.898], [-1.149, 1.259, 14.942], [-7.801, 1.347, 14.934], [-2.822, -0.498, 14.983], [-4.491, 4.722, 15.101], [-6.129, 3.079, 15.098], [-1.954, 3.869, 15.887], [-8.679, 3.927, 15.864], [-5.314, 0.418, 15.957], [-6.176, 4.794, 16.884], [-2.776, 1.265, 16.865], [-9.491, 1.298, 16.795], [-4.455, 3.001, 16.912], [-1.123, 6.486, 16.825], [-7.842, -0.416, 16.815], [-3.621, 5.627, 17.799], [-0.286, 2.161, 17.757], [-7.004, 2.171, 17.78], [-6.152, -0.442, 18.713], [-2.775, 3.029, 18.734], [-9.501, 3.021, 18.703], [-4.459, 1.296, 18.726], [-1.113, 4.765, 18.71], [-7.832, -2.187, 18.707], [-1.939, 0.414, 19.662], [-8.663, 0.415, 19.643], [-5.305, 3.898, 19.652], [-6.146, 1.308, 20.579], [-2.797, 4.78, 20.612], [-9.494, -2.198, 20.589], [-4.473, -0.422, 20.554], [-1.112, 3.038, 20.582], [-7.842, 3.025, 20.574], [-3.599, 2.163, 21.504], [-0.288, 5.622, 21.555], [-6.98, -1.338, 21.488]]}}], "notes_on_the_results": {"notes": ["in all of its cells the two crystals have mixed, so the interface isn't abrupt: the barrier there is that of the mixed layer found, and not of the contact's own crystal and face, and the interface energy includes the heat of that reaction, as far as this thin cell and short search let it go"]}, "run_times": ["structure search with the learned potential PET-MAD, 3 runs (141 to 195 atoms): 688 to 1,408 s each on 16 vCPUs (AMD EPYC).", "r²SCAN relaxation in our DFT code, 2 runs (192 to 195 atoms): 367 to 409 s each on 60 vCPUs (AMD EPYC, Intel Xeon).", "r²SCAN single point in our DFT code (195 atoms): 715 s on 60 vCPUs (AMD EPYC).", "r²SCAN single point in our DFT code, 2 runs (141 to 192 atoms): 116 to 262 s each on 60 vCPUs (AMD EPYC).", "r²SCAN relaxation in our DFT code (141 atoms): 457 s on 16 vCPUs (AMD EPYC)."]}